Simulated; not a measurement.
{"formula": "Mg2Rh5InB2", "space_group": "P4/mbm", "property": "Bader charges", "method": {"name": "r²SCAN, with Bader's analysis of the density", "program": "our DFT code", "known_error": "In our tests on over 100 crystals, our DFT code's and VASP's mean charges of an element differed by 0.01 e in the median, and by about 0.3 e at most, in perchlorates, where our DFT code's match a calculation with all the electrons."}, "notes": ["Sites are numbered by element in the order of the structure's list, and are given only where an element's atoms differ by 0.05 e or more.", "A Bader charge is not an oxidation state: in a salt it's usually smaller, and in an alloy it also counts how the atoms share the space.", "Our own script averages the atoms' charges, and gives any maximum of the density on a bond between two like atoms of a non-metal or metalloid to those atoms.", "Electrons between the atoms, as in an electride, count as an atom's unless the density has a maximum there."], "values": {"mean_charges_e": {"Mg": 1.63, "Rh": -0.76, "In": 0.49, "B": 0.01}, "charges_of_unlike_sites_e": {"Rh1": -0.63, "Rh2": -0.79}, "mean_basin_volumes_Å3": {"Mg": 5.6, "Rh": 18.8, "In": 15.0, "B": 7.3}}, "structure": {"cell": {"a": 9.555, "c": 2.954}, "sites": [["Mg", "4g", 0.177, 0.677, 0], ["Rh", "2c", 0, 0.5, 0.5], ["Rh", "8j", 0.0709, 0.2247, 0.5], ["In", "2a", 0, 0, 0], ["B", "4g", 0.3767, 0.8767, 0]], "relaxed_in": "r²SCAN", "starting_structure": "a calculated one from the Alexandria database"}, "ground_state": {"method": "r²SCAN", "program": "our DFT code", "energy_above_hull_meV_per_atom": 0, "magnetic_order": "none"}, "run_times": {"this_property": ["Our DFT code, r²SCAN single point with Bader charges (20 atoms, 324 k-points): 22 s on 16 vCPUs (AMD EPYC)."]}}